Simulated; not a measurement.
{"formula": "Rb2WF6", "space_group": "P-3m1", "property": "magnetic ordering temperature, exchange couplings and magnons", "method": {"name": "r²SCAN+U (U = 3 eV on W) fit to collinear orders' energies, with a classical Monte Carlo", "program": "The DFT code and UppASD 6.0.2", "known_error": "On oxides and fluorides with a U it was mostly too low, and came within a quarter of the measured ordering temperature for 7 of 9 in our first test but only 1 of 11 in a second, where it gave 0.1 to 2 times the measured one, and it was far too high for a ferromagnetic iodide."}, "notes": ["These values belong to the calculated collinear order, which may well not be the real one, and another order would have others.", "The couplings are from the energies of collinear orders, with the relaxed crystal held. 12 runs were made, in cells of up to 36 atoms. The k-meshes have 16 to 36 points.", "The model leaves out anisotropy, which can hold a collinear order against a small gain.", "The Curie–Weiss temperature is much rougher than an ordering temperature, and can have the wrong sign where couplings compete.", "A coupling's neighbours are the number of such pairs that an atom of its first site has, on average.", "With the same couplings, quantum spins S would have mean-field and Curie–Weiss temperatures (S + 1)/S times as large as these classical ones.", "With a U the couplings and magnons may still be too strong. Classical spins order too low, which can hide that in the temperature.", "The values leave out spin–orbit coupling.", "The remaining notes are on the crystal's structure and ground state.", "The gap in r²SCAN+U may be too narrow, but a U on Mo or W can also open a gap in a crystal that is really a metal.", "The magnetic orders were compared without spin–orbit coupling, which is strong on W, and can change which is lowest.", "r²SCAN+U can choose the wrong magnetic order, or give one to a crystal that really has none."], "caution": "Some of these results are doubtful; see the notes after them.", "values": {"curie_temperature_K": null, "mean_field_temperature_K": null, "curie_weiss_temperature_K": -0.79, "model_keeps_the_order": false, "magnon_bandwidth_meV": null, "mean_spins_with_what_they_induce_μB": {"W": 2.0}, "chief_couplings": [{"pair": "W–W", "distance_Å": 4.82, "neighbours": 2, "J_meV": 0.01}, {"pair": "W–W", "distance_Å": 6.0, "neighbours": 6, "J_meV": -0.04}, {"pair": "W–W", "distance_Å": 7.7, "neighbours": 12, "J_meV": 0.0}]}, "structure": {"cell": {"a": 6.005, "c": 4.82}, "sites": [["Rb", "2d", "1/3", "2/3", 0.2978], ["W", "1a", 0, 0, 0], ["F", "6i", 0.1574, 0.8426, 0.7686]], "relaxed_in": "r²SCAN+U (U = 3 eV on W)", "starting_structure": "a calculated one, made by putting other elements into a structure from the Materials Project or the Crystallography Open Database and relaxing it with the learned potential PET-OMat"}, "ground_state": {"method": "r²SCAN+U", "program": "dft", "energy_above_hull_meV_per_atom": 0, "magnetic_order": "ferromagnetic", "kind_of_order_is_decided_in_this_method": false}, "notes_on_the_results": {"notes": ["They are fitted to E = −Σ J e·e over pairs of unit vectors, so a positive J favours parallel spins. There are 3 couplings, out to 7.7 Å, which take in those of longer bonds. The fit misses the energies by 0.00 meV per spin, where those energies span 0.17 meV per spin. One of the orders lies 0.15 meV per spin below the calculated order.", "All of one atom's couplings add up to: W −0.20 meV.", "Cooled in UppASD, the model ends in a spiral with a period of about 9.0 Å, 0.17 meV per spin below this order. In that state the W–W pairs at 6.00 Å that are parallel in this order have a mean cosine of −0.50, and the W–W pairs at 7.70 Å that are parallel in this order have a mean cosine of −0.50.", "In a classical Monte Carlo (UppASD) the cooled state orders at 0.31 K, against 0.55 K in mean field. Since that state isn't the collinear order that was calculated, neither of its temperatures is given as a value.", "The remaining notes are on the crystal's structure and ground state.", "The lowest calculated mixture of competing phases rests on the fitted energy of W, with which that metal's compounds are usually off by 0.1 eV for each of its atoms, and seldom by over 0.3. Alloys and other metal-rich compounds of W are left out in r²SCAN+U, and one of them might lower the mixture.", "The magnetic order is undecided, since the lowest states are too close to rank with confidence.", "The gap depends on the order: in r²SCAN+U and on the same k-points, another state, with opposed spins and no net moment, has a gap that is 0.06 eV wider."]}, "run_times": {"this_property": ["r²SCAN+U single point, 6 runs (18 atoms, 36 k-points, spin-polarised): 7 to 12 s each on 4 vCPUs (AMD EPYC), summing to 59 s.", "r²SCAN+U single point, 6 runs (36 atoms, spin-polarised): from 8 s (18 k-points) to 23 s (20 k-points) on 16 vCPUs, summing to 94 s.", "UppASD, classical Heisenberg Monte Carlo temperature scan with the model's ground state (1 spin and 10 couplings per cell, supercells of some thousands of spins): 15 s on 16 vCPUs (AMD EPYC).", "Together these used 33 vCPU-minutes."]}}